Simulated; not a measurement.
{"formula": "ThB4O8", "space_group": "C2/c", "property": "phonon spectrum", "method": {"name": "harmonic phonons by finite displacements in r²SCAN", "program": "The DFT code for the forces and phonopy 4.13 for the interpolation, with our own scripts for the force constants and sums", "known_error": "In our tests of r²SCAN on insulators without moments, the highest optical frequency at Γ, without any longitudinal shift, was typically 1.3% from the measured one (91 crystals) and the entropy at 298 K 1.2% (62), with nine in ten within about 6 and 4%, but one soft polar mode was 30% too low."}, "notes": ["The force constants are from frozen waves at 12 distinct wavevectors, on a superlattice that is at least 14 Å across.", "The LO–TO splitting is from Born charges and ε∞ found by perturbation theory with r²SCAN.", "The optical frequencies at Γ are without the shift of the longitudinal modes.", "The sums over the modes are given whether or not the crystal survives to each temperature, and leave out anharmonicity and thermal expansion.", "An instability between the calculated wavevectors could be missed, as could a weak one to a uniform strain.", "The Debye temperature is that of a Debye spectrum with the same mean frequency, and can lie far from the usual one, which rests on the sound waves.", "The dispersion's lines are in the reciprocal axes of the conventional cell, and run from Γ up to the wave that doubles the primitive cell. A point with * is interpolated, which is least sure for the lowest branches, and can make a real mode imaginary. At ζ = 0 the longitudinal modes have their shift for that direction.", "Wavevectors q are in the reciprocal axes of the conventional cell.", "The vibrations are calculated without spin–orbit coupling, which can shift them with such heavy atoms.", "The remaining notes are on the crystal's structure and ground state.", "The gap in r²SCAN is typically 20 to 30% too narrow, by our tests."], "structure": {"cell": {"a": 16.124, "b": 4.202, "c": 7.317, "beta": 114.66}, "sites": [["Th", "4e", 0, 0.1904, 0.25], ["B", "8f", 0.1413, 0.3104, 0.9924], ["B", "8f", 0.196, 0.1977, 0.7046], ["O", "8f", 0.0523, 0.237, 0.9873], ["O", "8f", 0.133, 0.1973, 0.798], ["O", "8f", 0.1572, 0.3504, 0.5109], ["O", "8f", 0.2161, 0.1444, 0.1676]], "relaxed_in": "r²SCAN", "starting_structure": "a calculated one from the Materials Project"}, "values": {"has_imaginary_modes": false, "highest_frequency_cm-1": 1273, "optical_frequencies_at_gamma_cm-1": [82, 95, 123, 131, 146, 193, 211, 211, 217, 228, 236, 252, 301, 330, 334, 338, 351, 367, 377, 400, 405, 405, 410, 416, 426, 470, 473, 486, 524, 528, 537, 549, 550, 569, 579, 613, 641, 655, 664, 693, 699, 722, 740, 745, 746, 782, 806, 822, 824, 829, 831, 845, 874, 900, 913, 914, 956, 966, 968, 976, 984, 1001, 1003, 1011, 1033, 1036, 1040, 1063, 1076, 1114, 1118, 1130, 1182, 1190, 1192], "highest_longitudinal_frequency_at_gamma_cm-1": 1273, "frequencies_at_zone_boundary_cm-1": {"q = (1, 0, 1/2)": [65, 65, 85, 85, 125, 125, 172, 172, 204, 204, 219, 219, 247, 247, 271, 271, 297, 297, 310, 310, 361, 361, 400, 400, 430, 430, 450, 450, 476, 476, 479, 479, 527, 527, 568, 568, 611, 611, 623, 623, 634, 634, 694, 694, 744, 744, 755, 755, 802, 802, 812, 812, 828, 828, 856, 856, 922, 922, 925, 925, 968, 968, 990, 990, 1015, 1015, 1027, 1027, 1057, 1057, 1079, 1079, 1145, 1145, 1157, 1157, 1218, 1218], "q = (0, 0, 1/2)": [69, 69, 103, 103, 137, 137, 174, 174, 201, 201, 225, 225, 251, 251, 280, 280, 283, 283, 323, 323, 349, 349, 391, 391, 417, 417, 465, 465, 475, 475, 481, 481, 531, 531, 568, 568, 608, 608, 613, 613, 640, 640, 696, 696, 743, 743, 750, 750, 808, 808, 822, 822, 832, 832, 856, 856, 916, 916, 920, 920, 968, 968, 980, 980, 1011, 1011, 1048, 1048, 1058, 1058, 1080, 1080, 1106, 1106, 1172, 1172, 1230, 1230], "q = (1, 0, 0)": [71, 74, 81, 101, 118, 131, 138, 163, 177, 184, 215, 226, 245, 259, 260, 315, 315, 330, 340, 341, 350, 356, 359, 383, 414, 426, 431, 463, 468, 477, 500, 514, 515, 532, 544, 563, 569, 597, 614, 642, 644, 667, 693, 714, 728, 738, 743, 746, 794, 806, 810, 824, 828, 830, 842, 872, 906, 909, 943, 953, 974, 984, 992, 1001, 1010, 1011, 1028, 1030, 1034, 1039, 1064, 1083, 1107, 1114, 1181, 1191, 1212, 1270], "q = (1/2, 1/2, 1/2)": [82, 84, 101, 102, 116, 129, 170, 181, 215, 218, 245, 255, 272, 284, 308, 314, 327, 331, 349, 359, 368, 369, 412, 416, 429, 443, 450, 464, 472, 473, 480, 498, 498, 502, 552, 570, 584, 592, 612, 625, 642, 648, 650, 660, 667, 674, 700, 713, 768, 772, 819, 825, 830, 836, 877, 886, 889, 902, 926, 932, 935, 951, 970, 986, 1009, 1013, 1051, 1054, 1063, 1066, 1126, 1137, 1144, 1162, 1190, 1191, 1218, 1230], "q = (1/2, 1/2, 0)": [87, 94, 97, 103, 124, 134, 213, 215, 227, 239, 247, 253, 265, 278, 288, 291, 316, 321, 327, 349, 354, 366, 418, 421, 421, 436, 454, 460, 469, 472, 485, 498, 518, 527, 541, 542, 588, 593, 625, 626, 644, 650, 660, 668, 678, 681, 694, 702, 766, 768, 814, 819, 852, 855, 859, 872, 888, 888, 923, 923, 949, 953, 990, 998, 1000, 1007, 1026, 1034, 1076, 1078, 1129, 1136, 1158, 1169, 1186, 1190, 1211, 1224]}, "dispersion_cm-1": {"(ζ, 0, 0)": {"ζ = 0": [0, 0, 0, 82, 95, 123, 132, 146, 193, 211, 217, 228, 236, 239, 286, 301, 330, 334, 338, 356, 367, 377, 400, 405, 405, 410, 416, 426, 470, 473, 487, 524, 528, 537, 549, 550, 569, 579, 613, 642, 655, 664, 693, 706, 722, 740, 745, 745, 793, 806, 822, 824, 829, 831, 845, 874, 900, 913, 956, 957, 968, 976, 984, 1001, 1001, 1011, 1025, 1033, 1036, 1041, 1063, 1081, 1118, 1130, 1182, 1190, 1192, 1270], "ζ = 1/2*": [48, 49, 78, 94, 100, 118, 132, 154, 185, 198, 212, 229, 237, 253, 287, 292, 326, 338, 339, 350, 353, 360, 380, 389, 412, 419, 428, 445, 467, 479, 494, 520, 521, 534, 546, 554, 574, 586, 614, 641, 650, 666, 693, 710, 723, 740, 744, 746, 794, 806, 817, 823, 829, 830, 844, 873, 903, 912, 948, 955, 971, 984, 985, 1001, 1006, 1010, 1025, 1032, 1035, 1040, 1064, 1082, 1113, 1121, 1182, 1190, 1203, 1270], "ζ = 1": [71, 74, 81, 101, 118, 131, 138, 163, 177, 184, 215, 226, 245, 259, 260, 315, 315, 330, 340, 341, 350, 356, 359, 383, 414, 426, 431, 463, 468, 477, 500, 514, 515, 532, 544, 563, 569, 597, 614, 642, 644, 667, 693, 714, 728, 738, 743, 746, 794, 806, 810, 824, 828, 830, 842, 872, 906, 909, 943, 953, 974, 984, 992, 1001, 1010, 1011, 1028, 1030, 1034, 1039, 1064, 1083, 1107, 1114, 1181, 1191, 1212, 1270]}, "(0, ζ, 0)": {"ζ = 0": [0, 0, 0, 82, 95, 131, 146, 170, 193, 211, 211, 228, 229, 236, 252, 301, 334, 338, 342, 351, 367, 377, 400, 405, 406, 410, 416, 426, 473, 473, 486, 524, 536, 537, 549, 561, 569, 579, 620, 641, 655, 664, 693, 699, 722, 742, 745, 746, 782, 806, 822, 824, 831, 845, 874, 896, 900, 914, 915, 956, 966, 968, 984, 994, 1001, 1003, 1011, 1033, 1040, 1063, 1076, 1108, 1114, 1118, 1146, 1182, 1192, 1242], "ζ = 1/2*": [87, 96, 97, 102, 125, 134, 212, 218, 225, 242, 250, 252, 260, 276, 279, 309, 310, 324, 325, 344, 348, 379, 412, 421, 423, 442, 446, 462, 464, 477, 484, 498, 518, 526, 540, 544, 589, 593, 621, 634, 640, 651, 661, 663, 678, 683, 694, 704, 764, 769, 811, 822, 852, 856, 858, 872, 887, 890, 921, 924, 947, 956, 995, 998, 1000, 1001, 1028, 1034, 1076, 1077, 1128, 1137, 1159, 1169, 1186, 1190, 1210, 1226], "ζ = 1": [71, 74, 81, 101, 118, 131, 138, 163, 177, 184, 215, 226, 245, 259, 260, 315, 315, 330, 340, 341, 350, 356, 359, 383, 414, 426, 431, 463, 468, 477, 500, 514, 515, 532, 544, 563, 569, 597, 614, 642, 644, 667, 693, 714, 728, 738, 743, 746, 794, 806, 810, 824, 828, 830, 842, 872, 906, 909, 943, 953, 974, 984, 992, 1001, 1010, 1011, 1028, 1030, 1034, 1039, 1064, 1083, 1107, 1114, 1181, 1191, 1212, 1270]}, "(0, 0, ζ)": {"ζ = 0": [0, 0, 0, 82, 95, 123, 146, 162, 193, 211, 217, 226, 228, 236, 263, 301, 330, 334, 338, 356, 367, 377, 400, 405, 408, 416, 426, 437, 470, 473, 486, 524, 528, 537, 549, 550, 569, 579, 613, 642, 655, 664, 693, 710, 722, 740, 745, 745, 806, 817, 824, 828, 829, 831, 845, 874, 900, 913, 914, 956, 968, 970, 976, 984, 1001, 1011, 1031, 1033, 1036, 1063, 1068, 1081, 1118, 1130, 1182, 1190, 1192, 1248], "ζ = 1/4*": [51, 60, 67, 95, 105, 136, 148, 176, 201, 207, 214, 223, 228, 243, 284, 288, 312, 318, 330, 333, 354, 363, 394, 394, 410, 429, 444, 456, 462, 479, 483, 500, 528, 534, 555, 569, 577, 601, 613, 629, 636, 672, 680, 711, 732, 744, 745, 749, 805, 820, 820, 824, 829, 836, 843, 869, 906, 913, 917, 940, 962, 970, 973, 1000, 1005, 1012, 1030, 1036, 1053, 1062, 1069, 1086, 1103, 1130, 1176, 1177, 1211, 1244], "ζ = 1/2": [69, 69, 103, 103, 137, 137, 174, 174, 201, 201, 225, 225, 251, 251, 280, 280, 283, 283, 323, 323, 349, 349, 391, 391, 417, 417, 465, 465, 475, 475, 481, 481, 531, 531, 568, 568, 608, 608, 613, 613, 640, 640, 696, 696, 743, 743, 750, 750, 808, 808, 822, 822, 832, 832, 856, 856, 916, 916, 920, 920, 968, 968, 980, 980, 1011, 1011, 1048, 1048, 1058, 1058, 1080, 1080, 1106, 1106, 1172, 1172, 1230, 1230]}}, "density_of_states": {"bin_width_cm-1": 100, "percent_of_modes": [4, 6, 10, 10, 11, 7, 10, 6, 9, 9, 9, 7, 2]}, "mean_frequency_cm-1": 631, "mean_frequency_by_element_cm-1": {"Th": 117, "B": 856, "O": 583}, "debye_temperature_of_the_mean_frequency_K": 1211, "widest_gap_cm-1": 0, "zero_point_energy_meV_per_atom": 117.4, "vibrational_free_energy_meV_per_atom": {"50 K": 117, "100 K": 117, "200 K": 112, "298 K": 104, "600 K": 52, "1000 K": -65}, "vibrational_entropy_J_per_K_mol_atoms": {"50 K": 0.6, "100 K": 2.1, "200 K": 6.2, "298 K": 10.5, "600 K": 22.2, "1000 K": 33.3}, "isochoric_heat_capacity_J_per_K_mol_atoms": {"50 K": 1.3, "100 K": 3.6, "200 K": 8.7, "298 K": 13.0, "600 K": 20.1, "1000 K": 22.9}, "isochoric_specific_heat_at_298_K_J_per_g_K": 0.418, "mean_on_site_force_constant_N_per_m": {"Th": 264, "B": 515, "O": 396}, "rms_displacement_along_one_axis_at_298_K_Å": {"Th": 0.059, "B": 0.059, "O": 0.065}, "rms_displacement_along_one_axis_at_0_K_Å": {"Th": 0.027, "B": 0.048, "O": 0.049}, "rms_displacement_by_axis_at_298_K_Å": {"Th": {"a": 0.058, "b": 0.064, "c": 0.056}, "B": {"a": 0.06, "b": 0.057, "c": 0.061}, "O": {"a": 0.066, "b": 0.066, "c": 0.066}}}, "ground_state": {"method": "r²SCAN", "program": "dft", "energy_above_hull_meV_per_atom": 0, "magnetic_order": "none"}, "notes_on_the_results": {"notes": ["The zone's boundary is listed only where a wave doubles the cell. The softest mode there has 90% of its kinetic energy on Th, and moves the atoms mostly along b. Th moves furthest.", "The spectrum has no gap wider than 6 cm⁻¹."]}, "run_times": {"this_property": ["r²SCAN single point (26 atoms, 72 k-points): 20 s on 4 vCPUs (Intel Xeon).", "r²SCAN single point, 358 runs: from 9 s (26 atoms, 72 k-points) to 3.1 min (156 atoms, 12 k-points) on 16 vCPUs (Intel Xeon), summing to 5.5 h.", "r²SCAN DFPT permittivity and Born charges with their ground state (26 atoms, 48 k-points, further k-points of its own for the field's response): 15 s on 16 vCPUs (AMD EPYC).", "phonopy, phonon spectrum and thermal properties from given force constants (26 atoms): 23 s on 4 vCPUs (AMD EPYC).", "phonopy, phonon density of states from given force constants (26 atoms): 11 s on 4 vCPUs (AMD EPYC).", "phonopy, phonon dispersion from given force constants (26 atoms): 3 s on 4 vCPUs (AMD EPYC).", "Together these used 88 vCPU-hours."]}}